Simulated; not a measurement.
{"formula": "Y4Ir3Ga", "space_group": "Pmm2", "property": "Bader charges", "method": {"name": "r²SCAN, with Bader's analysis of the density", "program": "our DFT code", "known_error": "In our tests on over 100 crystals, our DFT code's and VASP's mean charges of an element differed by 0.01 e in the median, and by about 0.3 e at most, in perchlorates, where our DFT code's match a calculation with all the electrons."}, "notes": ["Sites are numbered by element in the order of the structure's list, and are given only where an element's atoms differ by 0.05 e or more.", "A Bader charge is not an oxidation state: in a salt it's usually smaller, and in an alloy it also counts how the atoms share the space.", "Our own script averages the atoms' charges, and gives any maximum of the density on a bond between two like atoms of a non-metal or metalloid to those atoms.", "Electrons between the atoms, as in an electride, count as an atom's unless the density has a maximum there.", "The values leave out spin–orbit coupling."], "values": {"mean_charges_e": {"Y": 1.65, "Ir": -1.91, "Ga": -0.88}, "charges_of_unlike_sites_e": {"Y1": 1.61, "Y2": 1.64, "Y3": 1.69, "Y4": 1.67, "Ir1": -1.83, "Ir2": -1.8, "Ir3": -2.1}, "mean_basin_volumes_Å3": {"Y": 15.8, "Ir": 29.6, "Ga": 24.0}}, "structure": {"cell": {"a": 3.921, "b": 4.241, "c": 10.588}, "sites": [["Y", "1a", 0, 0, 0], ["Y", "1b", 0, 0.5, 0.2988], ["Y", "1c", 0.5, 0, 0.5048], ["Y", "1d", 0.5, 0.5, 0.7801], ["Ir", "1a", 0, 0, 0.7295], ["Ir", "1b", 0, 0.5, 0.5677], ["Ir", "1c", 0.5, 0, 0.2133], ["Ga", "1d", 0.5, 0.5, 0.0802]], "relaxed_in": "r²SCAN", "starting_structure": "a calculated one from the Alexandria database"}, "ground_state": {"method": "r²SCAN", "program": "our DFT code", "energy_above_hull_meV_per_atom": 68, "magnetic_order": "none"}, "run_times": {"this_property": ["Our DFT code, r²SCAN single point with Bader charges (8 atoms, 528 k-points): 42 s on 4 vCPUs (AMD EPYC)."]}}